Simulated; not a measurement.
{"formula": "CuCoCl3", "space_group": "C2/m", "property": "orbital make-up of the electronic states", "method": {"name": "r²SCAN+U+rVV10 (U = 2.3 eV on Co), with Löwdin's projections of the states", "program": "our DFT code", "known_error": "In our tests on eleven compounds of Cr to Ni, VASP's U, which acts on other orbitals than our DFT code's, gave the d states 1 to 9 points more of the valence edge, in one made the lowest empty state another band's, and moved the d states' centre up by up to 0.4 eV and the anion's p down by up to 0.6 in the five where those were compared, while another choice of orbitals often changes a share by 10 to 60% of itself."}, "notes": ["Our DFT code projects the states on free atoms' orbitals, made orthogonal by Löwdin's method, and our own script averages over energy, so counts and shares are approximate.", "A shell's centre is the mean energy of the middle 80% of its filled states, over all its element's atoms, and its marks are the means around their 10% and 90% points. Its count includes its share of the bonds, so a formally empty shell has one too.", "Energies are from the valence-band top, and states are counted down to −12 eV, or −17 for Cl 3p. A shell may have gaps between its marks, so its centre is a mean and needn't be a level. Weight in a distant band can pull a mark far out, and the centre too.", "The U lowers the filled states of the shell that it acts on and raises the empty ones, so these figures depend on its size.", "The shares of the highest filled and the lowest empty state are means over any states that are degenerate with them. Those within 0.3 eV can differ, since a flatter band nearby can outweigh that state.", "The rest of the states lies in shells that aren't named, such as most elements' outer s, or in no orbital, as between the atoms. Most metals' empty p shells aren't projected on, so their neighbours' counts and shares take in part of that weight.", "The remaining notes are on the crystal's structure and ground state.", "r²SCAN binds monovalent Cu in halides too weakly against divalent Cu and the metal, by 0.3 to 0.5 eV for each Cu atom in our tests against measurement. So it makes the real CuCl, CuBr and CuI unstable, and halides with less Cu too stable.", "In our tests on five chlorides and bromides, the gap in r²SCAN with a U was up to 1.5 eV too narrow.", "r²SCAN+U+rVV10 can choose the wrong magnetic order, or give one to a crystal that really has none."], "caution": "The crystal's structure or ground state is in some doubt; see the notes after the results.", "structure": {"cell": {"a": 13.843, "b": 3.706, "c": 8.926, "beta": 98.21}, "sites": [["Cu", "4i", 0.1392, 0, 0.256], ["Co", "4i", 0.3906, 0, 0.1768], ["Cl", "4i", 0.1334, 0, 0.9797], ["Cl", "4i", 0.2946, 0, 0.3555], ["Cl", "4i", 0.4521, 0, 0.7052]], "relaxed_in": "r²SCAN+U+rVV10 (U = 2.3 eV on Co)", "starting_structure": "a calculated one from the Alexandria database"}, "values": {"filled_shells": {"Cu 3d": {"electrons_per_atom": 9.8, "centre_eV": -0.86, "lower_mark_eV": -2.9, "upper_mark_eV": -0.4}, "Co 3d": {"electrons_per_atom": 7.3, "centre_eV": -4.8, "lower_mark_eV": -6.8, "upper_mark_eV": -2.6}, "Cl 3p": {"electrons_per_atom": 5.6, "centre_eV": -4.51, "lower_mark_eV": -6.4, "upper_mark_eV": -2.3}}, "shares_within_0.3_eV_of_the_valence_band_top_percent": {"Cu 3d": 76, "Cl 3p": 20, "Co 3d": 2, "the rest": 2}, "shares_within_0.3_eV_of_the_conduction_band_bottom_percent": {"Co 3d": 81, "Cl 3p": 11, "Cu 3d": 2, "the rest": 7}, "shares_of_the_highest_filled_state_percent": {"Cu 3d": 72, "Cl 3p": 26, "Co 3d": 1, "the rest": 1}, "shares_of_the_lowest_empty_state_percent": {"Co 3d": 81, "Cl 3p": 8, "Cu 3d": 1, "the rest": 9}}, "ground_state": {"method": "r²SCAN+U+rVV10", "program": "our DFT code", "energy_above_hull_meV_per_atom": 88, "magnetic_order": "antiferromagnetic"}, "notes_on_the_results": {"notes": ["The remaining notes are on the crystal's structure and ground state.", "The electrons with a U may settle in several states, and this is the lowest that a search found in this cell."]}, "run_times": {"this_property": ["Our DFT code, r²SCAN+U+rVV10 single point with density of states (20 atoms, 48 k-points, 448-point k-mesh for the density of states, spin-polarised): 2.9 min on 16 vCPUs (Intel Xeon)."]}}